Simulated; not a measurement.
{"formula": "Ca6SnO8", "space_group": "Fm-3m", "property": "band gap under pressure", "method": {"name": "r²SCAN, from cells of slightly less and more volume with the shape and atoms relaxed, at 0 K", "program": "dft", "known_error": "In our tests of r²SCAN on nine mostly stiff crystals without moments, the gap's dE/d ln V was on average 1.0 eV from the measured one and its dE/dP 7 meV per GPa, though a soft crystal's error per GPa can be many times that."}, "notes": ["The slopes leave out spin–orbit coupling, which can change them.", "The remaining notes are on the crystal's structure and ground state.", "The gap in r²SCAN is typically 20 to 30% too narrow, by our tests."], "values": {"gap_slope_with_pressure_meV_per_GPa": 37.2, "gap_slope_with_log_volume_eV": -4.03, "least_direct_gap_slope_with_log_volume_eV": -4.03, "hydrostatic_bulk_modulus_GPa": 108}, "structure": {"cell": {"a": 9.522}, "sites": [["Ca", "24d", 0, 0.25, 0.25], ["Sn", "4a", 0, 0, 0], ["O", "8c", 0.25, 0.25, 0.25], ["O", "24e", 0.2208, 0, 0]], "relaxed_in": "r²SCAN", "starting_structure": "a calculated one, made by putting other elements into a structure from the Materials Project or the Crystallography Open Database and relaxing it with the learned potential PET-OMat"}, "ground_state": {"method": "r²SCAN", "program": "dft", "energy_above_hull_meV_per_atom": 14, "band_gap_eV": 3.89, "band_gap_with_spin_orbit_eV": 3.88, "magnetic_order": "none"}, "notes_on_the_results": {"notes": ["With 2% less and more volume (steps of 0.02 in ln V), and the shape and atoms relaxed, the pressure changes by +2.26 and −2.07 GPa, which is a bulk modulus of 108 GPa.", "The r²SCAN gap changes by +81 meV when squeezed and by −81 meV when stretched, so dE/d ln V is −4.03 eV and dE/dP is 37.2 meV per GPa.", "The gap stays direct, so the least direct gap has nearly the same slope."]}, "run_times": {"this_property": ["r²SCAN relaxation in a fixed cell, 3 runs (15 atoms, 6×6×6 k-mesh): from 5 s (1 step) to 10 s (3 steps) on 16 vCPUs (AMD EPYC), summing to 21 s.", "r²SCAN single point with band energies, 3 runs (15 atoms, 4×4×4 k-mesh, bands at 22 k-points): 4 to 5 s each on 4 vCPUs (AMD EPYC), summing to 14 s.", "Together these used 6.5 vCPU-minutes."]}}